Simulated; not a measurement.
{"formula": "V4O7F5", "space_group": "P1", "property": "magnetic ground state among collinear orders", "method": {"name": "r²SCAN+U (U = 1 eV on V)", "program": "dft", "known_error": "On oxides and halides with a U in our tests, it told rightly whether a magnet has a net moment or is an antiferromagnet in 158 of 184, missed measured ordered moments by 0.3 μB on average, and gave an order to 10 of 11 that really have none. Its competing phases and elements may have used any of our builds. Put on one zero, their energies agreed within 0.13 meV per atom in nine of ten, but about one magnetic run in fifty ended in another state."}, "notes": ["The moments are spins alone, and a site's is that within a sphere whose radius is about 0.4 of its atom's shortest bond.", "A label such as V1 counts that element's sites, in the structure's order.", "A U can give moments to a compound with one d electron that really has none, as it does the metal SrVO₃, and VO₂, whose ions really pair."], "caution": "Some of these results are doubtful; see the notes after them.", "values": {"magnetic_order": "antiferromagnetic", "kind_of_order_is_decided_in_this_method": true, "net_moment_μB_per_formula_unit": 0.0, "site_moments_μB": {"V1": [0.61, -0.61], "V2": [0.14, -0.14], "V4": [0.12, -0.12], "O2": [0.09, -0.09], "O5": [0.11, -0.11], "O6": [0.07, -0.07]}, "list_of_orders": [{"order": "the ground state's order (spins opposed in none of the V1–V1 pairs at 5.19 Å, all at 5.22 Å and all at 8.87 Å)", "energy_meV_per_magnetic_atom": -6.8}, {"order": "spins opposed in none of the V1–V1 pairs at 5.19 Å, all at 5.22 Å and none at 8.87 Å", "energy_meV_per_magnetic_atom": -6.7}, {"order": "spins opposed in all of the V1–V1 pairs at 5.19 Å, all at 5.22 Å and none at 8.87 Å", "energy_meV_per_magnetic_atom": -6.3}, {"order": "spins opposed in all of the V1–V1 pairs at 5.19 Å, all at 5.22 Å and all at 8.87 Å", "energy_meV_per_magnetic_atom": -6.2}, {"order": "parallel spins", "energy_meV_per_magnetic_atom": 0}]}, "structure": {"cell": {"a": 5.188, "b": 5.216, "c": 8.87, "alpha": 74.43, "beta": 75.56, "gamma": 62.01}, "sites": [["V", "1a", 0, 0, 0], ["V", "1a", 0.2402, 0.2514, 0.2273], ["V", "1a", 0.4923, 0.4838, 0.4924], ["V", "1a", 0.7489, 0.7568, 0.7518], ["O", "1a", 0.2202, 0.5792, 0.632], ["O", "1a", 0.2199, 0.1392, 0.0706], ["O", "1a", 0.4012, 0.8813, 0.8142], ["O", "1a", 0.393, 0.3401, 0.386], ["O", "1a", 0.7172, 0.0875, 0.1337], ["O", "1a", 0.8837, 0.8205, 0.8831], ["O", "1a", 0.907, 0.3781, 0.3142], ["F", "1a", 0.2471, 0.6108, 0.1082], ["F", "1a", 0.3763, 0.8606, 0.3539], ["F", "1a", 0.7262, 0.6367, 0.5632], ["F", "1a", 0.7438, 0.1097, 0.6031], ["F", "1a", 0.8561, 0.3527, 0.8388]], "relaxed_in": "r²SCAN+U (U = 1 eV on V)", "starting_structure": "a calculated one from the Materials Project"}, "ground_state": {"method": "r²SCAN+U", "program": "dft", "energy_above_hull_meV_per_atom": 37}, "notes_on_the_results": {"notes": ["By their coarse meshes of k-points, the list's energies can be several meV off.", "Another structure of this formula, one from the Materials Project in space group P1 too but with its atoms arranged differently, lies 26 meV per atom below the crystal.", "Spins are parallel out to 5.19 Å, and opposed in all of the V1–V1 pairs at 5.22 Å and in all at 5.36 Å. The spins form alternating (011) layers, 4.3 Å apart.", "This is the lowest state found from nine collinear starts. The list's distances and energies, per magnetic atom, are from rougher runs with fewer k-points, on the structure relaxed from parallel spins. With the full k-points, and relaxed only where that promised a gain, this state lies 6.7 meV per magnetic atom below parallel spins. Relaxing this order promised next to no gain, so its structure is the one to which the parallel start relaxed. The list leaves out further states, from 0.0 up. The atoms that count as magnetic here are 1/4 of the V.", "The electrons with a U may settle in several states, and this is the lowest that a search found in this cell."]}}